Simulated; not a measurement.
{"formula": "Zr10AlSnSb4", "space_group": "I422", "property": "relaxed structure and formation energy", "method": {"name": "r²SCAN", "program": "dft", "known_error": "On compounds other than oxides and halides in our tests, it missed measured formation enthalpies by 0.06 eV per atom and volumes by 1.6% on average."}, "notes": ["A learned potential took the relaxation's first steps, and DFT finished it. No distortion of lower symmetry was looked for, except any that an order of spins or orbitals brings, so the crystal may be unstable against one.", "The values with spin–orbit coupling rest on a further run, with no atom moved. All the others leave it out.", "The hull is built from a list of measured and predicted phases of these elements, in the same method. Most of those were relaxed by a learned potential and then loosely by DFT, which in a few left the potential's cell as it was.", "In our tests the cohesive energies of 22 transition metals missed by 0.4 eV per atom on average, and a compound carries its elements' errors in proportion.", "The states at the Fermi level are averaged over about 0.1 eV.", "A label such as Zr1 counts that element's sites, in the structure's order.", "Our list of phases has no other structure of this formula, so none was compared.", "r²SCAN puts grey tin, the reference for Sn, about 0.1 eV per atom too far below white tin, the metal (against the real difference in Mehl et al., arXiv:2010.07168). So a metal's formation energy can be about 0.1 eV too high for each Sn atom, as our fit to measured intermetallics also finds, with a wide scatter. That changes its energy above the hull only where elemental Sn is a competing phase."], "values": {"formation_energy_eV_per_atom": -0.757, "energy_above_hull_meV_per_atom": 0, "cohesive_energy_eV_per_atom": 5.38, "band_gap_eV": 0.0, "states_at_fermi_level_per_eV_per_atom": 0.59, "unenhanced_sommerfeld_coefficient_mJ_per_K2_per_mol_of_atoms": 1.39, "density_g_per_cm3": 7.32, "volume_Å3_per_atom": 21.89, "magnetic_order": "none", "formation_energy_with_spin_orbit_eV_per_atom": -0.757, "band_gap_with_spin_orbit_eV": 0.0, "states_at_fermi_level_with_spin_orbit_per_eV_per_atom": 0.59, "dimensions_of_bonding": 3, "is_polar": false, "nearest_neighbours_Å": {"Al–Sn": 2.8, "Zr–Zr": 2.8, "Zr–Al": 2.92, "Zr–Sb": 2.94}, "neighbours": {"Zr1": "10 Zr (2 at 2.80, 4 at 3.54 and 4 at 3.58 Å) and 4 Sb at 2.94 Å", "Zr2": "1 Al at 2.92 Å, 1 Sn at 2.96 Å, 4 Sb at 2.97 to 3.28 Å and 9 Zr at 3.21 to 3.66 Å", "Al": "2 Sn at 2.80 Å and 8 Zr at 2.92 Å", "Sn": "2 Al at 2.80 Å and 8 Zr at 2.96 Å", "Sb": "10 Zr at 2.94 to 3.28 Å"}, "shortest_distances_of_other_pairs_Å": {"Sb–Sb": 3.92}, "lowest_mixture_of_other_formulas": [{"formula": "Zr6AlSb2", "space_group": "P-62m", "share_of_atoms": 0.496, "formation_energy_eV_per_atom": -0.674, "structure_is_from": "Alexandria"}, {"formula": "Zr10Sn2Sb5", "space_group": "C2/m", "share_of_atoms": 0.25, "formation_energy_eV_per_atom": -0.801, "structure_is_from": "our own calculations"}, {"formula": "Zr10Sn3Sb4", "space_group": "P31m", "share_of_atoms": 0.188, "formation_energy_eV_per_atom": -0.782, "structure_is_from": "our own calculations"}, {"formula": "Zr5AlSb3", "space_group": "P6_3/mcm", "share_of_atoms": 0.066, "formation_energy_eV_per_atom": -0.801, "structure_is_from": "the Materials Project"}], "energy_above_that_mixture_meV_per_atom": -23}, "structure": {"cell": {"a": 11.191, "c": 5.594}, "sites": [["Zr", "4c", 0, 0.5, 0], ["Zr", "16k", 0.077, 0.2179, 0.2426], ["Al", "2a", 0, 0, 0], ["Sn", "2b", 0, 0, 0.5], ["Sb", "8j", 0.1631, 0.6631, 0.25]], "relaxed_in": "r²SCAN", "before_relaxation": {"source": "a calculated one, made by putting other elements into a structure from the Materials Project or the Crystallography Open Database and relaxing it with the learned potential PET-OMat", "space_group": "I422", "cell": {"a": 11.21, "c": 5.582}, "sites": [["Zr", "4c", 0, 0.5, 0], ["Zr", "16k", 0.0771, 0.219, 0.242], ["Al", "2a", 0, 0, 0], ["Sn", "2b", 0, 0, 0.5], ["Sb", "8j", 0.1635, 0.6635, 0.25]]}}, "notes_on_the_results": {"notes": ["The formation energy is relative to ω-Zr (lower in r²SCAN than its usual form), fcc Al, grey Sn and rhombohedral Sb.", "No lower state came from starting with parallel or opposed spins."]}, "run_times": {"relaxation_and_ground_state": ["The learned potential PET-MAD, first guess at the structure, which DFT may not use (16 atoms): 12 s on 4 vCPUs (AMD EPYC).", "r²SCAN single point, 2 runs (16 atoms): 43 s (24 k-points, spin-polarised) and 50 s (160 k-points, light settings) on 4 vCPUs (AMD EPYC).", "r²SCAN single point, 9 runs (16 atoms): from 27 s (320 k-points) to 3.3 min (160 k-points, spin-polarised, light settings) on 16 vCPUs, summing to 15 min.", "r²SCAN relaxation (16 atoms, 160 k-points, 4 steps): 90 s on 16 vCPUs (AMD EPYC).", "r²SCAN single point with band energies (16 atoms, 160 k-points, bands at 82 k-points): 30 s on 16 vCPUs (Intel Xeon).", "r²SCAN single point with density of states (16 atoms, 81 k-points, 648-point k-mesh for the density of states): 43 s on 16 vCPUs (Intel Xeon).", "r²SCAN+SOC single point with density of states (16 atoms, 81 k-points, 648-point k-mesh for the density of states): 2.6 min on 16 vCPUs (AMD EPYC).", "Together these used 5.5 vCPU-hours."]}}